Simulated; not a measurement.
{"material": "amorphous In₇₇Si₁₇Ge₆ oxide", "nominal_atomic_percent": {"Ge": 2.29, "In": 29.45, "O": 61.76, "Si": 6.5}, "how_its_cells_were_made": "The learned potential PET-MAD-S 1.6 cooled 6 melts of about 102 atoms (starting temperature 3100 to 3600 K) at 68 to 210 K/ps, with its pressure corrected to DFT's, to 45% of their starting temperature, and then to 300 K in a few ps. VASP, in r²SCAN+rVV10 without spin, then relaxed each glass's atoms and volume at 0 K. Springs kept the hot anions from pairing. So fast a quench leaves more disorder than a real glass has, and the composition may really crystallise or unmix.", "cell": "Number 1 of 6. One cell's values scatter about the glass's.", "atoms_in_the_cell": {"Ge": 2, "In": 30, "O": 63, "Si": 7}, "structure": {"method": "A learned potential's quench, last relaxed in r²SCAN+rVV10 by our DFT code.", "cubic_cell_side_angstrom": 10.957, "positions_angstrom": {"Ge": [[4.71, 10.77, 1.04], [9.51, 4.86, 6.77]], "In": [[3.85, 5.77, 1.42], [1.45, 0.24, 1.83], [7.82, 1.86, 3.22], [2.81, 6.31, 6.72], [9.43, 9.77, 6.37], [10.76, 2.69, 9.39], [2.8, 2.07, 10.25], [1.65, 10.86, 7.57], [6.27, 4.73, 3.47], [9.1, 6.93, 3.92], [0.27, 7.54, 1.39], [8.97, 6.15, 10.01], [7.59, 9.72, 8.85], [2.37, 3.0, 6.86], [1.62, 5.28, 10.03], [6.56, 9.54, 3.81], [1.37, 9.0, 4.83], [9.59, 9.88, 2.81], [10.65, 10.45, 10.06], [5.68, 7.26, 9.39], [6.5, 6.0, 6.45], [9.55, 4.14, 1.32], [5.35, 1.32, 8.62], [3.89, 0.18, 4.44], [0.05, 7.74, 8.28], [4.93, 9.21, 6.95], [2.84, 8.49, 10.22], [8.18, 2.15, 6.96], [0.76, 4.45, 4.27], [6.3, 3.46, 0.17]], "O": [[8.14, 3.83, 2.83], [0.15, 10.94, 5.7], [7.23, 6.33, 4.51], [3.98, 8.07, 8.57], [9.47, 6.18, 7.94], [5.31, 7.29, 0.59], [10.56, 7.4, 10.37], [9.97, 6.06, 2.19], [5.61, 10.27, 8.66], [10.85, 8.27, 3.38], [4.6, 1.12, 10.82], [4.64, 6.22, 3.31], [3.15, 9.93, 0.76], [7.16, 1.76, 1.01], [9.48, 2.25, 0.04], [1.08, 1.08, 10.87], [10.6, 4.64, 10.41], [3.9, 5.59, 10.02], [3.77, 4.56, 7.54], [6.04, 5.38, 8.54], [5.3, 4.47, 5.41], [0.87, 2.43, 5.11], [8.54, 8.94, 4.65], [9.56, 9.22, 8.48], [5.25, 4.28, 1.68], [1.62, 4.77, 6.08], [9.99, 3.31, 7.49], [7.86, 4.34, 6.54], [2.59, 1.94, 2.24], [4.84, 3.23, 9.57], [10.92, 9.71, 1.1], [2.19, 10.37, 3.57], [2.52, 7.23, 4.69], [6.03, 2.31, 6.9], [10.08, 5.43, 5.19], [2.17, 6.93, 0.61], [10.67, 0.73, 3.2], [2.43, 4.66, 2.92], [7.85, 10.86, 2.84], [5.65, 10.51, 5.47], [0.32, 3.42, 2.37], [7.85, 4.84, 0.09], [3.81, 2.15, 5.46], [8.56, 10.81, 10.48], [8.07, 0.11, 7.22], [6.7, 7.95, 7.58], [2.38, 3.85, 0.5], [10.92, 0.83, 8.4], [3.16, 1.32, 8.17], [1.72, 6.59, 8.45], [5.08, 0.19, 2.68], [7.35, 1.99, 9.38], [9.17, 1.77, 5.03], [0.09, 8.33, 6.3], [1.34, 9.42, 9.12], [4.6, 8.76, 3.79], [2.92, 9.9, 6.24], [6.06, 9.76, 0.5], [7.51, 7.91, 10.4], [4.66, 7.14, 5.93], [1.7, 3.41, 8.9], [7.47, 8.2, 2.21], [6.12, 2.45, 4.19]], "Si": [[4.61, 4.67, 8.88], [8.13, 1.39, 10.71], [4.13, 7.34, 4.33], [10.73, 1.29, 4.76], [6.62, 8.27, 0.84], [1.94, 3.39, 2.01], [5.31, 2.84, 5.52]]}}, "density": {"method": "The volume that VASP's r²SCAN+rVV10 gave after the learned potential's quench.", "known_error": "It was 4% from the measured density (root mean square) in 45 oxide glasses and dense films.", "g_per_cm3": 6.05}, "thermal_conductivity": {"method": "Calculated by the harmonic theory of Allen and Feldman, in r²SCAN+rVV10 without spin, by our plane-wave PAW DFT code. That relaxed the cell's atoms again at its volume, to 0.003 eV/Å, and found its force constants by perturbation theory, at 500 eV and Γ. They were interpolated to 4×4×4 wavevectors, with the long-ranged forces of the Born charges. A mode's diffusivity sums its couplings to the others by the heat flux, and we gave that sum's delta function a Gaussian's standard deviation of 1.1 meV, which is four spacings of the lower half of the modes. The modes have Bose–Einstein statistics, and the structure is frozen at every temperature. Anharmonicity, the long free paths of sound waves, any electrons' heat and a film's interfaces are left out.", "known_error": "It usually reads low, and it failed its check on films. For about 55 bulk oxide glasses at room temperature, it gave a median 0.8 of the measured value, and 0.65 to 1.1 for eight in ten. About a quarter of those were measured as diffusivities, which we multiplied by our own heat capacities. For 19 oxide and nitride films the median was 0.8 too, but that range was 0.5 to 1.6, and it predicted the changes between one laboratory's films no better than assuming none. In–Zn and In–Ga–Zn oxides read 0.45 to 0.75, and no oxide of Hf or Zr could be checked. Other temperatures are nearly unchecked, and the cold values can be much lower still, as Si₃N₄'s was at 100 K.", "at_300_k_w_per_m_k": 0.687, "along_x_y_and_z_at_300_k_w_per_m_k": [0.646, 0.685, 0.731], "by_temperature_w_per_m_k": {"100 K": 0.415, "150 K": 0.53, "200 K": 0.604, "250 K": 0.654, "300 K": 0.687, "400 K": 0.729, "500 K": 0.751, "600 K": 0.765}}, "dielectric_response": {"method": "Perturbation theory in r²SCAN+rVV10 by our DFT code, on a shifted 2×2×2 mesh, with the ions' part from the harmonic modes at Γ. One soft mode can dominate that part in a cell.", "known_error": "These weren't themselves checked against measurements. In 356 oxide cells both constants were a median 2% above those of a method in VASP, whose static constant erred by about 25% against measured oxides. That one was 1.6 to 1.8 times too high for five of nine films with much La or Zr, and only 0.4 to 0.6 of the four highest measured constants, those of Nb₂O₅, SrTa₂O₆, LaLuO₃ and a bismuth borate.", "electronic_dielectric_constant": 3.95, "static_dielectric_constant": 13.2, "mean_born_charges_e": {"Ge": 3.38, "In": 3.27, "O": -2.02, "Si": 3.17}}, "notes_on_the_results": {"remarks": ["1 of the 6 melts showed Bragg peaks at first, and ended amorphous only when cooled again, faster."]}, "run_times": ["r²SCAN+rVV10 relaxation, perturbation theory with a field and Allen–Feldman sums in our DFT code (102 atoms): 656 s on 16 vCPUs (AMD EPYC)."]}